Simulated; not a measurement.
{"formula": "Sr2Cu2ZnO2S2", "space_group": "I4/mmm", "property": "shifts of the vibrations at Γ with pressure", "method": {"name": "harmonic modes at Γ, from force constants by perturbation theory in r²SCAN, in cells with 2% less and more volume, with the shape and atoms relaxed", "program": "The DFT code, with our own scripts for the modes and their slopes", "known_error": "In our tests on 14 insulators without moments, half of 62 measured slopes, all under 10 cm⁻¹ per GPa, were met within 0.4, and nine in ten within 1.1."}, "notes": ["A Grüneisen parameter is −d ln ν/d ln V, and a slope is that times the frequency over the bulk modulus, both at zero pressure and 0 K.", "In our tests, two codes' Grüneisen parameters differed by up to 0.15 for lines above 170 cm⁻¹, and mostly by up to 0.4 for those from 90 to 150, and none under 90 was compared. For a line near 90 cm⁻¹ that pressure softens fast, they were −5.9 and −4.4.", "Polar modes are taken at their transverse frequencies.", "The remaining notes are on the crystal's structure and ground state.", "r²SCAN puts Cu's and Ag's filled d levels too high, so such a compound's gap is typically 0.6 to 1.1 eV too narrow, and can close."], "values": {"highest_mode_slope_cm-1_per_GPa": 8.9, "highest_mode_gruneisen_parameter": 1.36, "least_gruneisen_parameter_of_modes_from_50_cm-1": 0.77, "modes": [{"frequency_cm-1": 60, "symmetry": "Eg", "allowed_in": "Raman", "gruneisen_parameter": 3.3, "slope_cm-1_per_GPa": 2.4, "kinetic_energy_and_motion": "Cu 86%"}, {"frequency_cm-1": 67, "symmetry": "Eu", "allowed_in": "infrared", "gruneisen_parameter": 4.1, "slope_cm-1_per_GPa": 3.3, "kinetic_energy_and_motion": "Cu 66%, Sr 19%"}, {"frequency_cm-1": 76, "symmetry": "A2u", "allowed_in": "infrared", "gruneisen_parameter": 1.9, "slope_cm-1_per_GPa": 1.8, "kinetic_energy_and_motion": "Zn 64%, S 18%, Cu 17%"}, {"frequency_cm-1": 94, "symmetry": "B1g", "allowed_in": "Raman", "gruneisen_parameter": 3.5, "slope_cm-1_per_GPa": 3.9, "kinetic_energy_and_motion": "Cu 100%"}, {"frequency_cm-1": 108, "symmetry": "Eg", "allowed_in": "Raman", "gruneisen_parameter": 2.0, "slope_cm-1_per_GPa": 2.6, "kinetic_energy_and_motion": "Sr 96%"}, {"frequency_cm-1": 130, "symmetry": "A2u", "allowed_in": "infrared", "gruneisen_parameter": 1.9, "slope_cm-1_per_GPa": 3.0, "kinetic_energy_and_motion": "Cu 47%, Sr 35%"}, {"frequency_cm-1": 149, "symmetry": "A2u", "allowed_in": "infrared", "gruneisen_parameter": 2.9, "slope_cm-1_per_GPa": 5.2, "kinetic_energy_and_motion": "S 56%, Sr 22%"}, {"frequency_cm-1": 158, "symmetry": "Eu", "allowed_in": "infrared", "gruneisen_parameter": 3.6, "slope_cm-1_per_GPa": 6.7, "kinetic_energy_and_motion": "S 84%"}, {"frequency_cm-1": 171, "symmetry": "Eu", "allowed_in": "infrared", "gruneisen_parameter": 1.2, "slope_cm-1_per_GPa": 2.5, "kinetic_energy_and_motion": "Zn 49%, Sr 40%"}, {"frequency_cm-1": 173, "symmetry": "B2u", "allowed_in": "neither Raman nor infrared", "gruneisen_parameter": 2.15, "slope_cm-1_per_GPa": 4.4, "kinetic_energy_and_motion": "O 100%"}, {"frequency_cm-1": 196, "symmetry": "A1g", "allowed_in": "Raman", "gruneisen_parameter": 1.16, "slope_cm-1_per_GPa": 2.7, "kinetic_energy_and_motion": "Sr 92%"}, {"frequency_cm-1": 229, "symmetry": "Eg", "allowed_in": "Raman", "gruneisen_parameter": 2.27, "slope_cm-1_per_GPa": 6.2, "kinetic_energy_and_motion": "S 86%"}, {"frequency_cm-1": 277, "symmetry": "A1g", "allowed_in": "Raman", "gruneisen_parameter": 1.24, "slope_cm-1_per_GPa": 4.1, "kinetic_energy_and_motion": "S 92%"}, {"frequency_cm-1": 301, "symmetry": "Eu", "allowed_in": "infrared", "gruneisen_parameter": 1.51, "slope_cm-1_per_GPa": 5.4, "kinetic_energy_and_motion": "O 86%"}, {"frequency_cm-1": 352, "symmetry": "A2u", "allowed_in": "infrared", "gruneisen_parameter": 0.77, "slope_cm-1_per_GPa": 3.2, "kinetic_energy_and_motion": "O 85%"}, {"frequency_cm-1": 548, "symmetry": "Eu", "allowed_in": "infrared", "gruneisen_parameter": 1.36, "slope_cm-1_per_GPa": 8.9, "kinetic_energy_and_motion": "O 93%; stretches Zn–O"}], "bulk_modulus_GPa": 84, "percent_change_of_axes_for_1_percent_of_volume": {"a": 0.22, "c": 0.57}}, "structure": {"cell": {"a": 3.99, "c": 17.769}, "sites": [["Sr", "4e", 0, 0, 0.4081], ["Cu", "4d", 0, 0.5, 0.25], ["Zn", "2a", 0, 0, 0], ["O", "4c", 0, 0.5, 0], ["S", "4e", 0, 0, 0.1737]], "relaxed_in": "r²SCAN", "starting_structure": "a calculated one from the Materials Project"}, "ground_state": {"method": "r²SCAN", "program": "dft", "energy_above_hull_meV_per_atom": 76, "magnetic_order": "none"}, "notes_on_the_results": {"notes": ["A separate calculation of its harmonic spectrum, by frozen waves, found no imaginary mode at its own wavevectors."]}, "run_times": {"this_property": ["r²SCAN relaxation in a fixed cell, 5 runs (9 atoms, 400 k-points): from 4 s (1 step) to 11 s (4 steps) on 16 vCPUs (AMD EPYC), summing to 38 s.", "r²SCAN DFPT Γ-point phonons with their ground state, 3 runs (9 atoms, 100 k-points): 15 to 17 s each on 16 vCPUs (AMD EPYC), summing to 49 s.", "Together these used 23 vCPU-minutes."]}}